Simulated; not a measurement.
{"formula": "FeRuRh2", "space_group": "P4/mmm", "property": "magnetic ground state among collinear orders", "method": {"name": "r²SCAN", "program": "dft", "known_error": "On metals of V to Ni other than oxides and halides in our tests, it told rightly whether a magnet has a net moment or is an antiferromagnet in 82 of 96, made strong magnets' net moments 14% too large on average, and gave moments to 13 of 22 that have no magnetic order. Its competing phases and elements may have used any of our builds. Put on one zero, their energies agreed within 0.13 meV per atom in nine of ten, but about one magnetic run in fifty ended in another state."}, "notes": ["The moments are spins alone, and a site's is that within a sphere whose radius is about 0.4 of its atom's shortest bond.", "r²SCAN puts the magnetic metals Cr, Fe and Co too low in energy beside many of their compounds, so one that has been made can seem unstable, most of all where that element is among its competing phases.", "Plain r²SCAN's moments in the antiferromagnetic metals that we tested were about right where the measured ones are large, but 1 to 2 μB too high where those are about 2 μB or less. Plain r²SCAN also gives moments, small or large, to many metals that have no magnetic order."], "caution": "Some of these results are doubtful; see the notes after them.", "structure": {"cell": {"a": 2.697, "c": 7.34}, "sites": [["Fe", "1a", 0, 0, 0], ["Ru", "1b", 0, 0, 0.5], ["Rh", "2h", 0.5, 0.5, 0.2439]], "relaxed_in": "r²SCAN", "starting_structure": "a calculated one from the Alexandria database"}, "values": {"magnetic_order": "antiferromagnetic", "kind_of_order_is_decided_in_this_method": true, "net_moment_μB_per_formula_unit": 0.0, "site_moments_μB": {"Fe": [3.23, -3.23]}, "list_of_orders": [{"order": "spins opposed in none of the Fe–Fe pairs at 2.68 Å and all at 7.46 Å", "energy_meV_per_magnetic_atom": -14.6}, {"order": "parallel spins", "energy_meV_per_magnetic_atom": 0}, {"order": "the ground state's order (spins opposed in all of the Fe–Fe pairs at 2.68 Å and all at 7.46 Å)", "energy_meV_per_magnetic_atom": 11.5}, {"order": "spins opposed in half of the Fe–Fe pairs at 2.68 Å and none at 7.46 Å", "energy_meV_per_magnetic_atom": 35}]}, "ground_state": {"method": "r²SCAN", "program": "dft", "energy_above_hull_meV_per_atom": 96}, "notes_on_the_results": {"notes": ["By their coarse meshes of k-points, the list's energies can be several meV off.", "Spins are opposed in all of the Fe–Fe pairs at 2.70 Å and in none at 3.81 Å. The spins form alternating (111) layers, 1.8 Å apart.", "This is the lowest state found from ten collinear starts. The list's distances and energies, per Fe, are from rougher runs with fewer k-points, on the structure relaxed from parallel spins. With the two compared states relaxed and with the full k-points, this state lies 15.2 meV per Fe below parallel spins. The order that is lowest in the list ends 6.0 meV per Fe above this one. The list leaves out further states, from +50 up.", "This order ends lower than in the list, after a relaxation that strains the crystal by up to 1.6% and shifts atoms by up to 0.04 Å."]}}